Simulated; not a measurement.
{"series": "Core levels of the products of the adsorption of the chlorosilanes on bare Al(111)", "what_changes": "the number of Cl", "about": "These values are gathered from the members' own records, and the series may have further members that aren't given here. A pair of members is compared in the methods that have both. The methods disagree on it if two put it in opposite orders, each by more than any stated margin, and it's otherwise too close to tell if one is within that margin. Signs are counted likewise. A percentage is null where the mean size is within the margin. Agreement between methods doesn't show that they're right.", "quantities": [{"quantity": "Si 2p3/2 binding energy from the Fermi level, in eV", "methods_and_checks": ["Plane-wave PAW DFT in VASP 6.6.1, as the difference of total energies with and without a core hole, corrected on a surface for the hole's periodic images. Each functional takes the same structure, which r²SCAN+rVV10 in our DFT code relaxed, mostly from a learned potential's proposal. Each element's binding energies are tied to one measured line, so the functionals' agreement on their size shows little, and it's their changes between members that test them. The runs have a frozen core, and on our test molecules r²SCAN's 2p shifts of Al, Si, P and S were on average 6 to 7% larger than all-electron PySCF's, by up to 0.6 eV, and some metals' were off by as large a share or more. A small shift whose initial- and final-state parts nearly cancel can be off by a larger one. A member with unlike atoms of an element gives the sort that its note names. Unless the quantity names an element, that atom can be of another element from one member to the next, as the one that binds comes first. Outside metals each face has its own zero, its vacuum level, so a change of binding energy between faces includes that of their potentials, and spectra wouldn't show it as it stands. Members can differ in their site and coverage, and their own records have the known errors."], "members": [{"member": "SiH2Cl2", "note": "2p3/2 of Si in ClH2Si, bonded to 2 H and Cl, and to Al of the surface; its sort is unchecked against measurements", "r²SCAN": 100.32, "RPBE": 100.33, "PBEsol": 100.36}, {"member": "SiHCl3", "note": "2p3/2 of Si in Cl2HSi, bonded to H and 2 Cl, and to Al of the surface; its sort is unchecked against measurements", "r²SCAN": 101.06, "RPBE": 101.01, "PBEsol": 101.06}, {"member": "SiCl4", "note": "2p3/2 of Si in Cl3Si, bonded to 3 Cl, and to Al of the surface; its sort is unchecked against measurements", "r²SCAN": 101.69, "RPBE": 101.59, "PBEsol": 101.65}], "agreement": {"margin": 0.1, "all methods": {"on_each_member's_sign": {"agree": 3, "disagree": 0}, "on_each_pair's_order": {"agree": 3, "disagree": 0}}, "RPBE against r²SCAN": {"on_each_member's_sign": {"agree": 3, "disagree": 0}, "on_each_pair's_order": {"agree": 3, "disagree": 0}, "mean_difference": -0.0467, "mean_absolute_difference_as_percent_of_the_mean_size": 0.1, "mean_absolute_difference_in_changes_between_members_as_percent_of_their_mean_size": 8.0}, "PBEsol against r²SCAN": {"on_each_member's_sign": {"agree": 3, "disagree": 0}, "on_each_pair's_order": {"agree": 3, "disagree": 0}, "mean_difference": 0.0, "mean_absolute_difference_as_percent_of_the_mean_size": 0.0, "mean_absolute_difference_in_changes_between_members_as_percent_of_their_mean_size": 5.8}}}, {"quantity": "shift of the named atom's line from the free molecule's, in eV", "methods_and_checks": ["Plane-wave PAW DFT in VASP 6.6.1, as the difference of total energies with and without a core hole, corrected on a surface for the hole's periodic images. Each functional takes the same structure, which r²SCAN+rVV10 in our DFT code relaxed, mostly from a learned potential's proposal. Each element's binding energies are tied to one measured line, so the functionals' agreement on their size shows little, and it's their changes between members that test them. The runs have a frozen core, and on our test molecules r²SCAN's 2p shifts of Al, Si, P and S were on average 6 to 7% larger than all-electron PySCF's, by up to 0.6 eV, and some metals' were off by as large a share or more. A small shift whose initial- and final-state parts nearly cancel can be off by a larger one. A member with unlike atoms of an element gives the sort that its note names. Unless the quantity names an element, that atom can be of another element from one member to the next, as the one that binds comes first. Outside metals each face has its own zero, its vacuum level, so a change of binding energy between faces includes that of their potentials, and spectra wouldn't show it as it stands. Members can differ in their site and coverage, and their own records have the known errors."], "members": [{"member": "SiH2Cl2", "note": "2p3/2 of Si in ClH2Si, bonded to 2 H and Cl, and to Al of the surface; counted from free SiH2Cl2's Si bonded to 2 H and 2 Cl; its sort is unchecked against measurements", "r²SCAN": -4.46, "RPBE": -4.39, "PBEsol": -4.27}, {"member": "SiHCl3", "note": "2p3/2 of Si in Cl2HSi, bonded to H and 2 Cl, and to Al of the surface; counted from free SiHCl3's Si bonded to H and 3 Cl; its sort is unchecked against measurements", "r²SCAN": -4.42, "RPBE": -4.34, "PBEsol": -4.22}, {"member": "SiCl4", "note": "2p3/2 of Si in Cl3Si, bonded to 3 Cl, and to Al of the surface; counted from free SiCl4's Si bonded to 4 Cl; its sort is unchecked against measurements", "r²SCAN": -4.44, "RPBE": -4.35, "PBEsol": -4.24}], "agreement": {"margin": 0.1, "all methods": {"on_each_member's_sign": {"agree": 3, "disagree": 0}, "on_each_pair's_order": {"agree": 0, "disagree": 0, "too_close_to_tell": 3}}, "RPBE against r²SCAN": {"on_each_member's_sign": {"agree": 3, "disagree": 0}, "on_each_pair's_order": {"agree": 0, "disagree": 0, "too_close_to_tell": 3}, "mean_difference": 0.08, "mean_absolute_difference_as_percent_of_the_mean_size": 1.8, "mean_absolute_difference_in_changes_between_members_as_percent_of_their_mean_size": null}, "PBEsol against r²SCAN": {"on_each_member's_sign": {"agree": 3, "disagree": 0}, "on_each_pair's_order": {"agree": 0, "disagree": 0, "too_close_to_tell": 3}, "mean_difference": 0.197, "mean_absolute_difference_as_percent_of_the_mean_size": 4.4, "mean_absolute_difference_in_changes_between_members_as_percent_of_their_mean_size": null}}}, {"quantity": "Cl 2p3/2 binding energy from the Fermi level, in eV", "methods_and_checks": ["Plane-wave PAW DFT in VASP 6.6.1, as the difference of total energies with and without a core hole, corrected on a surface for the hole's periodic images. Each functional takes the same structure, which r²SCAN+rVV10 in our DFT code relaxed, mostly from a learned potential's proposal. Each element's binding energies are tied to one measured line, so the functionals' agreement on their size shows little, and it's their changes between members that test them. The runs have a frozen core, and on our test molecules r²SCAN's 2p shifts of Al, Si, P and S were on average 6 to 7% larger than all-electron PySCF's, by up to 0.6 eV, and some metals' were off by as large a share or more. A small shift whose initial- and final-state parts nearly cancel can be off by a larger one. A member with unlike atoms of an element gives the sort that its note names. Unless the quantity names an element, that atom can be of another element from one member to the next, as the one that binds comes first. Outside metals each face has its own zero, its vacuum level, so a change of binding energy between faces includes that of their potentials, and spectra wouldn't show it as it stands. Members can differ in their site and coverage, and their own records have the known errors."], "members": [{"member": "SiH2Cl2", "note": "2p3/2 of Cl, bonded to Al of the surface; its sort is unchecked against measurements", "r²SCAN": 198.26, "RPBE": 198.29, "PBEsol": 198.36}, {"member": "SiHCl3", "note": "2p3/2 of Cl, bonded to Al of the surface; its sort is unchecked against measurements", "r²SCAN": 198.15, "RPBE": 198.18, "PBEsol": 198.25}, {"member": "SiCl4", "note": "2p3/2 of Cl, bonded to Al of the surface; its sort is unchecked against measurements", "r²SCAN": 198.05, "RPBE": 198.08, "PBEsol": 198.15}], "agreement": {"margin": 0.1, "all methods": {"on_each_member's_sign": {"agree": 3, "disagree": 0}, "on_each_pair's_order": {"agree": 2, "disagree": 0, "too_close_to_tell": 1}}, "RPBE against r²SCAN": {"on_each_member's_sign": {"agree": 3, "disagree": 0}, "on_each_pair's_order": {"agree": 2, "disagree": 0, "too_close_to_tell": 1}, "mean_difference": 0.03, "mean_absolute_difference_as_percent_of_the_mean_size": 0.0, "mean_absolute_difference_in_changes_between_members_as_percent_of_their_mean_size": 0.0}, "PBEsol against r²SCAN": {"on_each_member's_sign": {"agree": 3, "disagree": 0}, "on_each_pair's_order": {"agree": 2, "disagree": 0, "too_close_to_tell": 1}, "mean_difference": 0.1, "mean_absolute_difference_as_percent_of_the_mean_size": 0.1, "mean_absolute_difference_in_changes_between_members_as_percent_of_their_mean_size": 0.0}}}, {"quantity": "shift from the substrate's own line, of a surface atom that the species has changed, in eV", "methods_and_checks": ["Plane-wave PAW DFT in VASP 6.6.1, as the difference of total energies with and without a core hole, corrected on a surface for the hole's periodic images. Each functional takes the same structure, which r²SCAN+rVV10 in our DFT code relaxed, mostly from a learned potential's proposal. Each element's binding energies are tied to one measured line, so the functionals' agreement on their size shows little, and it's their changes between members that test them. The runs have a frozen core, and on our test molecules r²SCAN's 2p shifts of Al, Si, P and S were on average 6 to 7% larger than all-electron PySCF's, by up to 0.6 eV, and some metals' were off by as large a share or more. A small shift whose initial- and final-state parts nearly cancel can be off by a larger one. A member with unlike atoms of an element gives the sort that its note names. Unless the quantity names an element, that atom can be of another element from one member to the next, as the one that binds comes first. Outside metals each face has its own zero, its vacuum level, so a change of binding energy between faces includes that of their potentials, and spectra wouldn't show it as it stands. Members can differ in their site and coverage, and their own records have the known errors."], "members": [{"member": "SiH2Cl2", "note": "2p3/2 of surface Al bonded to 6 Al, and to Cl of the species; its sort is unchecked against measurements", "r²SCAN": 0.39, "RPBE": 0.42, "PBEsol": 0.41}, {"member": "SiHCl3", "note": "2p3/2 of surface Al bonded to 6 Al, and to Cl of the species; its sort is unchecked against measurements", "r²SCAN": 0.38, "RPBE": 0.4, "PBEsol": 0.39}, {"member": "SiCl4", "note": "2p3/2 of surface Al bonded to 6 Al, and to Cl of the species; its sort is unchecked against measurements", "r²SCAN": 0.36, "RPBE": 0.38, "PBEsol": 0.38}], "agreement": {"margin": 0.1, "all methods": {"on_each_member's_sign": {"agree": 3, "disagree": 0}, "on_each_pair's_order": {"agree": 0, "disagree": 0, "too_close_to_tell": 3}}, "RPBE against r²SCAN": {"on_each_member's_sign": {"agree": 3, "disagree": 0}, "on_each_pair's_order": {"agree": 0, "disagree": 0, "too_close_to_tell": 3}, "mean_difference": 0.0233, "mean_absolute_difference_as_percent_of_the_mean_size": 6.2, "mean_absolute_difference_in_changes_between_members_as_percent_of_their_mean_size": null}, "PBEsol against r²SCAN": {"on_each_member's_sign": {"agree": 3, "disagree": 0}, "on_each_pair's_order": {"agree": 0, "disagree": 0, "too_close_to_tell": 3}, "mean_difference": 0.0167, "mean_absolute_difference_as_percent_of_the_mean_size": 4.4, "mean_absolute_difference_in_changes_between_members_as_percent_of_their_mean_size": null}}}]}